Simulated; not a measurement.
{"formula": "ErMn2O5", "space_group": "Pbam", "property": "relaxed structure and formation energy", "method": {"name": "r²SCAN+U (U = 1.7 eV on Mn)", "program": "our DFT code", "known_error": "On oxides and halides with a U in our tests, it missed measured formation enthalpies by 0.03 eV per atom and volumes by 1% on average. Its competing phases and elements may have used any of our builds. Put on one zero, their energies agreed within 0.13 meV per atom in nine of ten, but about one magnetic run in fifty ended in another state."}, "notes": ["A learned potential took the relaxation's first steps, and DFT finished it. No distortion of lower symmetry was looked for, except any that an order of spins or orbitals brings, so the crystal may be unstable against one.", "The hull is built from a list of measured and predicted phases of these elements, in the same method. Most of those were relaxed by a learned potential and then loosely by DFT, which in a few left the potential's cell as it was.", "The energies of the metals with a U, and of O₂, F₂ and Cl₂, each have a shift that is fitted to measured formation enthalpies.", "A label such as Mn1 counts that element's sites, in the structure's order.", "The formation energy is relative to hcp Er (taken without spin, though weak 5d moments would lower that metal by about 20 meV per atom in r²SCAN with 4f frozen), Mn's fitted energy and O₂'s fitted energy.", "Our list of phases has no other structure of this formula, so none was compared.", "Er is calculated as trivalent, with its 4f electrons held in the core, so their moment and levels are left out. Its PAW file is pslibrary's, regenerated with an added f projector that was set by agreement with VASP.", "Holding 4f in the core leaves false steps in formation energy from one lanthanide to the next. In our tests against measurement, and relative to La₂O₃, the sesquioxides in plain r²SCAN are bound too weakly by 0.4 eV for each Pr, 0.25 for Nd and 0.1 for Sm, and too strongly by up to 0.1 for Tb to Er and 0.2 for Tm. Gd's and Lu's, with 4f in the valence, are 0.15 and 0.2 too weak on that scale. The steps are smaller in alloys. The energy above the hull mostly cancels these steps. A frozen 4f shell overstates the lanthanides' contraction. In our r²SCAN tests against measured cells, insulators' volumes were typically 2% too large with Pr or Nd and 1 to 2% too small with Dy to Tm, against 0.5% too large with Y, La or Lu.", "Its gap is called direct or indirect in the zone of the magnetic cell, which is twice as large as the crystal's primitive cell and folds its bands.", "In our tests on oxides, the gap in r²SCAN with a U missed measured ones by 0.5 eV on average, and was about as often too wide as too narrow.", "r²SCAN+U can choose the wrong magnetic order, or give one to a crystal that really has none."], "caution": "Some of these results are doubtful; see the notes after them.", "values": {"formation_energy_eV_per_atom": -2.7, "energy_above_hull_meV_per_atom": 0, "band_gap_eV": 1.73, "gap_is_direct": false, "least_direct_gap_eV": 1.76, "density_g_per_cm3": 6.9, "volume_Å3_per_atom": 10.75, "magnetic_order_without_4f_moments": "antiferromagnetic", "kind_of_order_is_decided_in_this_method": true, "net_moment_without_4f_moments_μB_per_formula_unit": 0.0, "dimensions_of_bonding": 3, "is_polar": false, "nearest_neighbours_Å": {"Mn–O": 1.86, "Er–O": 2.3}, "neighbours": {"Er": "8 O at 2.30 to 2.45 Å", "Mn1": "6 O (2 at 1.86, 2 at 1.91 and 2 at 1.92 Å) [MnO₆ octahedron, angles 83 to 97°]", "Mn2": "5 O (2 at 1.91, 2 at 1.93 and 1 at 2.01 Å) [MnO₅ square pyramid]", "O1 and O2": "2 Mn at 1.92 to 1.93 Å (95 to 97° apart) and 2 Er at 2.30 to 2.40 Å", "O3": "3 Mn (2 at 1.86 and 1 at 2.01 Å)", "O4": "2 Mn at 1.91 Å (121° apart) and 2 Er at 2.31 and 2.45 Å"}, "shortest_distances_of_other_pairs_Å": {"Mn–Mn": 2.79, "Er–Mn": 3.26, "Er–Er": 3.48}, "lowest_mixture_of_other_formulas": [{"formula": "Er2Mn2O7", "space_group": "Fd-3m", "share_of_atoms": 0.688, "formation_energy_eV_per_atom": -2.956, "structure_is_from": "the Materials Project"}, {"formula": "Mn2O3", "space_group": "Pbca", "share_of_atoms": 0.312, "formation_energy_eV_per_atom": -2.018, "structure_is_from": "the Materials Project"}], "energy_above_that_mixture_meV_per_atom": -38}, "measured": ["Measured at an unlisted temperature: a = 7.230 Å, b = 8.444 Å and c = 5.652 Å (Ferroelectrics 280, 131, 2002; COD 1531546). The relaxed volume is 0.3% smaller. In the measured cell, the relaxed fractional coordinates put every atom within 0.10 Å of its measured place.", "The measured magnetic order of its Mn atoms is antiferromagnetic, doubling the 7.2 Å axis, quadrupling the 5.7 Å one, at 25 K, by neutron diffraction, on a single crystal (Roessli et al., arXiv:0808.3834, 2008).", "The measured Néel temperature of its Mn atoms is 44 K, by neutron diffraction, on a single crystal (quoted by Roessli et al., arXiv:0808.3834, 2008).", "A real order can be non-collinear, or repeat over a longer distance than any of the few arrangements that are calculated.", "Measured: density 6.81 g/cm³ (X-ray).", "Measured: volume 10.78 Å³/atom (diffraction)."], "structure": {"cell": {"a": 7.182, "b": 8.44, "c": 5.674}, "sites": [["Er", "4g", 0.1361, 0.3291, 0], ["Mn", "4e", 0, 0, 0.2538], ["Mn", "4h", 0.0862, 0.6514, 0.5], ["O", "4f", 0, 0.5, 0.2692], ["O", "4g", 0.1642, 0.0573, 0], ["O", "4h", 0.1509, 0.0693, 0.5], ["O", "8i", 0.1078, 0.7939, 0.2405]], "relaxed_in": "r²SCAN+U (U = 1.7 eV on Mn)", "before_relaxation": {"source": "a measured one from the Crystallography Open Database", "space_group": "Pbam", "cell": {"a": 7.23, "b": 8.444, "c": 5.652}, "sites": [["Er", "4g", 0.1371, 0.3291, 0], ["Mn", "4e", 0, 0, 0.2547], ["Mn", "4h", 0.0893, 0.6488, 0.5], ["O", "4f", 0, 0.5, 0.268], ["O", "4g", 0.1533, 0.0501, 0], ["O", "4h", 0.142, 0.0656, 0.5], ["O", "8i", 0.1103, 0.7882, 0.2435]]}}, "notes_on_the_results": {"notes": ["Through its 8 O, Er shares edges with 3 Er and 6 Mn, and corners with 2 Er and 4 Mn. Through its 6 O, Mn1 shares edges with 4 Er and 2 Mn, and corners with 4 Mn (Mn–O–Mn 121 to 131°). Through its 5 O, Mn2 shares edges with 2 Er and 1 Mn, and corners with 4 Er and 4 Mn (Mn–O–Mn 121 to 131°).", "The relaxed crystal is itself among the listed phases, one from the Materials Project, and the Materials Project or the COD lists a sample in its space group.", "Occupations of the d shells' natural orbitals, out of 1 for each spin, with U = 1.7 eV on Mn: Mn1, majority 0.99 × 3, 0.51, 0.48 and minority 0.33, 0.31, 0.13, 0.12, 0.11; Mn2, majority 1.00, 0.99 × 2, 0.96, 0.46 and minority 0.26, 0.14, 0.09, 0.08, 0.07.", "The electrons with a U may settle in several states, and this is the lowest that a search found in this cell."]}, "run_times": {"relaxation_and_ground_state": ["The learned potential PET-OMat, first guess at the structure, which DFT may not use (32 atoms): 12 s on 4 vCPUs (AMD EPYC).", "Our DFT code, r²SCAN+U single point, 10 runs (32 atoms, spin-polarised): from 24 s to 43 s (both of those: 24 k-points, light settings) on 4 vCPUs (AMD EPYC), summing to 5.6 min.", "Our DFT code, r²SCAN+U single point, 44 runs (spin-polarised): from 12 s (32 atoms, 24 k-points, light settings) to 80 s (64 atoms, 64 k-points) on 16 vCPUs (AMD EPYC), summing to 19 min.", "Our DFT code, r²SCAN+U search for the lowest filling of the orbitals, 2 runs (spin-polarised, light settings): 63 s (32 atoms, 8 k-points) and 77 s (64 atoms, 6 k-points) on 4 vCPUs (AMD EPYC).", "Our DFT code, r²SCAN+U relaxation, 4 runs (spin-polarised): from 21 s (32 atoms, 24 k-points, 6 steps) to 80 s (64 atoms, 12 k-points, 5 steps) on 16 vCPUs (AMD EPYC), summing to 2.8 min.", "Our DFT code, r²SCAN+U single point with band energies, 2 runs (64 atoms, 64 k-points, spin-polarised): 2.2 min (bands at 23 k-points) and 3.0 min (bands at 33 k-points) on 16 vCPUs (AMD EPYC).", "Together these used 7.6 vCPU-hours."]}}